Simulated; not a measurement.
{"series": "The ions of BMeₙF, in the gas", "what_changes": "the number of Me ligands, n", "about": "These values are gathered from the members' own records, and the series may have further members that aren't given here. A pair of members is compared in the methods that have both. The methods disagree on it if two put it in opposite orders, each by more than any stated margin, and it's otherwise too close to tell if one is within that margin. Signs are counted likewise. A percentage is null where the mean size is within the margin. Agreement between methods doesn't show that they're right.", "quantities": [{"quantity": "the vertical ionisation energy, in eV", "methods_and_checks": ["Single points in PySCF, in a triple-zeta basis with diffuse functions (quadruple zeta for CCSD(T)), on ωB97X-D3(BJ) structures, with a shared spin–orbit shift and, unless the value is vertical, zero-point energy. A member may never have been made. The check that follows covers only the members that are marked as within it. On 58 measured vertical ionisation energies of main-group molecules (all closed-shell, and mostly halides, hydrides and organics), ωB97M-V is off by a mean of 0.14 eV (1.3%), which passes the limit of 3% that was set beforehand, as do its trends."], "members": [{"member": "BF", "note": "It's within the check.", "ωB97M-V": 11.16, "PBE0-D3(BJ)": 10.94, "r²SCAN-D4": 10.76, "B2GP-PLYP-D3(BJ)": 10.97, "CCSD(T)": 11.2}, {"member": "BMeF", "ωB97M-V": 8.24, "PBE0-D3(BJ)": 8.5, "r²SCAN-D4": 8.51, "B2GP-PLYP-D3(BJ)": 8.4, "CCSD(T)": 8.38}, {"member": "BMe2F", "note": "It's within the check.", "ωB97M-V": 11.18, "PBE0-D3(BJ)": 10.99, "r²SCAN-D4": 10.77, "B2GP-PLYP-D3(BJ)": 11.23, "CCSD(T)": 11.4}], "agreement": {"margin": 0.05, "all methods": {"on_each_member's_sign": {"agree": 3, "disagree": 0}, "on_each_pair's_order": {"agree": 2, "disagree": 0, "too_close_to_tell": 1}}, "PBE0-D3(BJ) against ωB97M-V": {"on_each_member's_sign": {"agree": 3, "disagree": 0}, "on_each_pair's_order": {"agree": 2, "disagree": 0, "too_close_to_tell": 1}, "mean_difference": -0.05, "mean_absolute_difference_as_percent_of_the_mean_size": 2.2, "mean_absolute_difference_in_changes_between_members_as_percent_of_their_mean_size": 16.3}, "r²SCAN-D4 against ωB97M-V": {"on_each_member's_sign": {"agree": 3, "disagree": 0}, "on_each_pair's_order": {"agree": 2, "disagree": 0, "too_close_to_tell": 1}, "mean_difference": -0.18, "mean_absolute_difference_as_percent_of_the_mean_size": 3.5, "mean_absolute_difference_in_changes_between_members_as_percent_of_their_mean_size": 23.1}, "B2GP-PLYP-D3(BJ) against ωB97M-V": {"on_each_member's_sign": {"agree": 3, "disagree": 0}, "on_each_pair's_order": {"agree": 2, "disagree": 0, "too_close_to_tell": 1}, "mean_difference": 0.00667, "mean_absolute_difference_as_percent_of_the_mean_size": 1.3, "mean_absolute_difference_in_changes_between_members_as_percent_of_their_mean_size": 11.9}, "CCSD(T) against ωB97M-V": {"on_each_member's_sign": {"agree": 3, "disagree": 0}, "on_each_pair's_order": {"agree": 2, "disagree": 0, "too_close_to_tell": 1}, "mean_difference": 0.133, "mean_absolute_difference_as_percent_of_the_mean_size": 1.3, "mean_absolute_difference_in_changes_between_members_as_percent_of_their_mean_size": 6.1}}}, {"quantity": "the adiabatic ionisation energy, in eV", "methods_and_checks": ["Single points in PySCF, in a triple-zeta basis with diffuse functions (quadruple zeta for CCSD(T)), on ωB97X-D3(BJ) structures, with a shared spin–orbit shift and, unless the value is vertical, zero-point energy. A member may never have been made. Each ion has the lowest form that any start reached. Other isomers weren't searched for, and may lie lower. The check that follows covers only the members that are marked as within it. On 34 measured adiabatic ionisation energies of main-group molecules (mostly small hydrides, halides and alkyls, and none of Ga, In, Sn or Zn), ωB97M-V is off by a mean of 0.16 eV (1.6%), which passes the limit of 3% that was set beforehand, as do its trends."], "members": [{"member": "BF", "note": "It's within the check.", "ωB97M-V": 11.09, "PBE0-D3(BJ)": 10.85, "r²SCAN-D4": 10.69, "B2GP-PLYP-D3(BJ)": 10.88, "CCSD(T)": 11.11}, {"member": "BMeF", "note": "It's within the check.", "ωB97M-V": 6.77, "PBE0-D3(BJ)": 7.0, "r²SCAN-D4": 7.04, "B2GP-PLYP-D3(BJ)": 6.9, "CCSD(T)": 6.92}, {"member": "BMe2F", "note": "It's within the check.", "ωB97M-V": 10.37, "PBE0-D3(BJ)": 10.2, "r²SCAN-D4": 10.04, "B2GP-PLYP-D3(BJ)": 10.39, "CCSD(T)": 10.52}], "agreement": {"margin": 0.05, "all methods": {"on_each_member's_sign": {"agree": 3, "disagree": 0}, "on_each_pair's_order": {"agree": 3, "disagree": 0}}, "PBE0-D3(BJ) against ωB97M-V": {"on_each_member's_sign": {"agree": 3, "disagree": 0}, "on_each_pair's_order": {"agree": 3, "disagree": 0}, "mean_difference": -0.06, "mean_absolute_difference_as_percent_of_the_mean_size": 2.3, "mean_absolute_difference_in_changes_between_members_as_percent_of_their_mean_size": 10.9}, "r²SCAN-D4 against ωB97M-V": {"on_each_member's_sign": {"agree": 3, "disagree": 0}, "on_each_pair's_order": {"agree": 3, "disagree": 0}, "mean_difference": -0.153, "mean_absolute_difference_as_percent_of_the_mean_size": 3.5, "mean_absolute_difference_in_changes_between_members_as_percent_of_their_mean_size": 15.5}, "B2GP-PLYP-D3(BJ) against ωB97M-V": {"on_each_member's_sign": {"agree": 3, "disagree": 0}, "on_each_pair's_order": {"agree": 3, "disagree": 0}, "mean_difference": -0.02, "mean_absolute_difference_as_percent_of_the_mean_size": 1.3, "mean_absolute_difference_in_changes_between_members_as_percent_of_their_mean_size": 7.9}, "CCSD(T) against ωB97M-V": {"on_each_member's_sign": {"agree": 3, "disagree": 0}, "on_each_pair's_order": {"agree": 3, "disagree": 0}, "mean_difference": 0.107, "mean_absolute_difference_as_percent_of_the_mean_size": 1.1, "mean_absolute_difference_in_changes_between_members_as_percent_of_their_mean_size": 3.0}}}, {"quantity": "the peak of the total cross section for ionisation by electrons, in Å²", "methods_and_checks": ["The binary-encounter-Bethe (BEB) model, on PySCF's Hartree–Fock orbitals with its threshold moved to DFT's ionisation energy, or on G₀W₀'s levels from ωB97X-D3(BJ). Both have core potentials beyond Ne. On 13 measured peak cross sections of main-group molecules (etchants, CO2 and halides of Si, Ga, Ge and Sn), BEB on Hartree–Fock's levels is off by a mean of 1.54 Å² (20.6%), and it misses the limits that were set beforehand (20% in values, 50% in their differences, and 85% of those with the right sign). On those 13, BEB on G₀W₀'s levels is off by 22.7%, and misses the limits too. On 7 more (alcohols, oxides of nitrogen and C2H2), which are too few to judge, the two are off by 12.5% and 20.6%, or 16.1% and 19.5% with a rough value for SiMe4."], "members": [{"member": "BF", "BEB on Hartree–Fock's levels": 2.71, "BEB on G₀W₀'s levels": 2.9}, {"member": "BMeF", "BEB on Hartree–Fock's levels": 5.59, "BEB on G₀W₀'s levels": 6.03}, {"member": "BMe2F", "BEB on Hartree–Fock's levels": 8.22, "BEB on G₀W₀'s levels": 8.94}], "agreement": {"BEB on G₀W₀'s levels against BEB on Hartree–Fock's levels": {"on_each_member's_sign": {"agree": 3, "disagree": 0}, "on_each_pair's_order": {"agree": 3, "disagree": 0}, "mean_difference": 0.45, "mean_absolute_difference_as_percent_of_the_mean_size": 8.2, "mean_absolute_difference_in_changes_between_members_as_percent_of_their_mean_size": 9.6}}}, {"quantity": "the mean static electronic polarisability, in Å³", "methods_and_checks": ["ωB97M-V without its VV10 term, in PySCF, with all electrons in x2c-TZVPPall and diffuse functions. The polarisability is the electronic part alone, from the dipole in small static fields. The check that follows covers only the members that are marked as within it. On 16 measured polarisabilities (of hydrides, halides, three metallocenes and OsO4), ωB97M-V is off by a mean of 0.31 Å³ (3.6%), which passes the limit of 6% that was set beforehand, as do its trends."], "members": [{"member": "BF", "note": "It's within the check.", "ωB97M-V": 3.04}, {"member": "BMeF", "ωB97M-V": 4.97}, {"member": "BMe2F", "ωB97M-V": 6.05}]}]}